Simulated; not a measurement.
{"material": "amorphous SiO₂/largely crystalline HfO₂ with an oxide layer of 50% Mg and 50% Sr", "family": "dipole layers between amorphous silica and largely crystalline hafnia", "design": {"dopant": "Mg", "codopant": "Sr", "share": 50}, "added_cations_1e14_per_cm2": {"Mg": 3.63, "Sr": 3.63}, "method": "Learned potentials made this structure. NEP89 quenched the two films, and PET-MAD relaxed them, and then, with every mass set to 25 u, melted the middle of the stack at 5000 K, held it at 3200 K for 4.5 ps, cooled it to 1400 K in 9 ps and then to 100 K, and relaxed it. r²SCAN at 500 eV (PAW, Γ point, dipole correction) then relaxed it for up to 12 steps, towards 0.12 eV/Å. Atoms tagged 0 stayed where the potentials put them, and those tagged 2 moved as one body. The undoped stacks' and crystalline oxides' values were calculated beforehand in the DFT code, with the same PAW files. A threshold shift is the vacuum step of a blank, which is the same stack with a layer of HfO₂, less this stack's.", "check_against_measurements": "This method missed its check: for six elements, differences between mean shifts were 0.32 V off, where 0.25 was allowed and predicting no change gives 0.44. That supports a large change's direction, and not its size. The other quantities are unchecked. Measured with Sr alone, in other stacks: the most negative of five caps of unknown dose (Kirsch et al., Applied Physics Letters, 2008), whose shifts were 0.25 to 0.6 V in size (Sivasubramani et al., VLSI Symposium 2007).", "limits": "There is no silicon channel, gate metal or fixed charge, and the layer was put at the interface by hand. The potentials have no explicit long-range electrostatics. PET-MAD's energies favour large dipoles more than r²SCAN's do, so it probably exaggerates differences between layers. The slab's free faces can set its gap. The melt's height is fixed by an assumed volume for each oxide, which the added thickness mostly repeats.", "note": "This is one small glass. Its step scatters from glass to glass by 0.6 to 1.2 V, depending on the layer, so only the mean of many is a prediction. A state's shares are as the DFT code divides it among the atoms, and another division would give other shares.", "zero_of_the_shifts": "The blank only adds HfO₂ to HfO₂, which should shift nothing, yet its vacuum step lies 0.26 ± 0.05 V from that of the stack with no layer, for an unknown cause. So the zero of these shifts is unsure by about that much, and those from the blank were mostly more negative than the measured ones.", "threshold_shift_of_all_cells_V": {"mean": -0.717, "standard_error": 0.08, "cells": 128, "mean_from_the_stack_with_no_layer": -0.452}, "r2SCAN": {"vacuum_step_hafnia_less_silica_eV": -0.645, "slab_gap_eV": 3.762, "highest_filled_state_shares": {"O": 0.95, "Si": 0.0, "Hf": 0.02, "Mg": 0.01, "Sr": 0.02}, "lowest_empty_state_shares": {"O": 0.47, "Si": 0.02, "Hf": 0.47, "Mg": 0.01, "Sr": 0.02}, "threshold_shift_V": -1.05, "largest_force_left_eV_per_angstrom": 0.081, "dopants": {"Mg": {"effective_coordination_number": 4.45, "oxygen_bond_angstrom": 2.022, "share_of_its_oxygens_on_Si": 0.24, "share_of_its_oxygens_on_Hf": 0.82}, "Sr": {"effective_coordination_number": 4.91, "oxygen_bond_angstrom": 2.532, "share_of_its_oxygens_on_Si": 0.56, "share_of_its_oxygens_on_Hf": 0.5}}, "Si_O_Si_bridges": 42, "oxygens_on_one_Si": 12, "O_O_bonds": 0}, "structure_from_the_learned_potentials": {"cell_angstrom": [10.5, 10.5, 29.0], "elements": "O O O O O Si Si O O O O O O O Si O O Si O O O Si Si Si Si O O Si O O O Si O Si O O O O O O O Si O O O Si O Si O O Si Si O O Si O Si O O Si Si O O O Si O Si O O Si O Si O O O O Hf Hf O Hf Hf O O O O O O O O Hf O O Hf Hf O Hf O Hf Hf O O O Hf O Hf Hf O Hf O Hf O O O O Hf O Hf Hf O Hf O Hf O Hf O O O O O O O O O O O O O O O Hf Hf Hf O O O O Mg O Mg Sr Sr Mg Mg O Sr O Sr O O O", "tags": "0001000011000001111000010111010011111001001001101011111011010011100111102112122122111112222121222111112112221121221212221112111222121122212121121111111111111111", "positions_angstrom": [[8.595, 2.858, 5.428], [7.49, 2.323, 7.738], [4.572, 2.184, 8.023], [5.591, 5.862, 11.099], [8.938, 7.068, 8.68], [7.246, 3.088, 6.329], [4.482, 1.883, 6.434], [7.182, 4.684, 6.612], [7.025, 10.106, 13.708], [5.091, 0.242, 9.487], [0.291, 10.341, 8.093], [3.583, 8.041, 5.976], [9.866, 8.601, 6.387], [5.073, 6.066, 6.54], [10.054, 2.414, 6.03], [4.906, 0.184, 12.384], [0.138, 4.087, 11.835], [4.654, 1.842, 9.601], [3.424, 1.702, 10.719], [5.875, 2.416, 5.75], [7.478, 7.368, 6.578], [3.532, 6.531, 6.58], [8.811, 2.454, 8.66], [6.088, 7.019, 10.075], [6.568, 6.095, 7.115], [9.093, 3.79, 9.655], [3.127, 9.624, 10.839], [5.211, 3.601, 14.033], [2.935, 6.519, 8.101], [5.42, 3.183, 10.162], [10.207, 0.818, 5.692], [3.209, 9.513, 6.564], [3.968, 3.771, 15.002], [8.652, 7.379, 16.23], [2.324, 0.465, 13.023], [1.402, 9.528, 16.002], [9.047, 1.149, 9.631], [2.65, 5.409, 5.767], [6.499, 6.269, 8.736], [7.278, 1.694, 12.114], [4.184, 0.282, 6.188], [2.167, 3.931, 6.308], [0.872, 5.495, 9.654], [8.343, 9.506, 8.205], [10.048, 2.59, 7.64], [8.923, 7.575, 10.231], [5.541, 1.96, 14.109], [9.527, 10.202, 9.102], [9.417, 6.256, 11.028], [0.786, 3.398, 5.604], [4.754, 4.441, 10.988], [3.353, 0.452, 11.804], [9.709, 9.042, 10.28], [4.929, 8.104, 9.783], [10.133, 4.825, 10.522], [2.064, 4.099, 7.942], [4.073, 9.447, 9.516], [9.471, 7.757, 17.619], [1.741, 9.798, 5.968], [6.258, 0.944, 13.022], [8.673, 8.107, 7.411], [3.147, 9.31, 8.166], [9.917, 4.431, 17.768], [6.526, 4.446, 14.463], [8.527, 1.37, 16.628], [3.262, 2.797, 5.903], [2.335, 5.307, 9.013], [7.363, 7.809, 10.704], [9.836, 9.873, 13.335], [8.573, 9.914, 14.3], [7.546, 2.652, 16.453], [0.245, 10.005, 6.503], [3.862, 2.74, 23.505], [1.702, 3.202, 16.35], [4.25, 9.319, 15.504], [1.421, 2.74, 23.566], [8.87, 0.924, 19.482], [2.57, 4.489, 23.14], [9.07, 7.989, 21.551], [8.097, 4.526, 15.709], [10.482, 6.238, 22.041], [9.111, 9.744, 23.502], [1.804, 7.821, 18.194], [2.466, 2.708, 19.662], [9.656, 6.202, 15.696], [2.033, 1.013, 17.921], [5.016, 2.808, 19.911], [9.11, 2.744, 23.504], [6.669, 2.741, 23.558], [2.569, 0.989, 23.139], [6.35, 0.992, 21.74], [4.711, 6.229, 19.868], [7.816, 4.491, 23.133], [3.626, 4.361, 19.53], [1.421, 9.738, 23.564], [10.484, 2.741, 22.035], [9.073, 0.997, 21.548], [1.006, 2.811, 18.119], [3.482, 0.93, 19.393], [7.652, 2.66, 19.458], [10.195, 6.222, 19.78], [7.575, 6.277, 19.694], [2.569, 7.988, 23.141], [1.942, 6.126, 16.163], [0.59, 6.211, 17.737], [5.232, 6.242, 22.031], [6.346, 4.492, 21.742], [7.817, 7.99, 23.133], [6.942, 8.201, 18.216], [6.141, 2.805, 18.144], [3.822, 0.992, 21.554], [10.14, 9.754, 19.633], [6.67, 6.242, 23.557], [3.863, 9.744, 23.511], [8.56, 8.138, 19.503], [3.821, 7.995, 21.554], [3.511, 8.115, 19.422], [7.819, 0.992, 23.131], [1.098, 0.99, 21.75], [10.485, 9.739, 22.035], [7.249, 6.543, 16.267], [8.753, 4.538, 19.429], [1.99, 4.903, 18.516], [5.232, 2.741, 22.032], [4.638, 3.991, 12.528], [7.219, 4.627, 17.891], [10.179, 2.741, 19.912], [1.096, 4.492, 21.754], [1.423, 6.239, 23.572], [3.865, 6.242, 23.508], [7.657, 0.505, 17.677], [6.67, 9.742, 23.559], [8.463, 8.647, 15.281], [2.409, 9.763, 19.683], [9.067, 4.497, 21.549], [3.819, 4.495, 21.551], [9.111, 6.24, 23.513], [4.862, 9.656, 19.819], [1.098, 7.985, 21.752], [2.778, 8.108, 16.028], [5.231, 9.742, 22.036], [6.118, 6.418, 18.147], [4.928, 1.135, 17.883], [6.348, 7.992, 21.742], [3.382, 4.872, 10.195], [7.635, 9.895, 19.959], [1.223, 9.464, 13.896], [4.352, 7.506, 17.651], [1.055, 9.753, 18.127], [4.841, 8.397, 13.497], [9.499, 2.131, 12.705], [3.093, 4.561, 16.493], [6.201, 9.971, 18.44], [9.859, 1.522, 17.566], [3.24, 1.168, 15.663], [8.839, 0.771, 15.182], [0.835, 5.105, 14.137], [2.455, 7.855, 14.034], [9.401, 3.727, 14.569], [4.687, 4.339, 17.786]]}, "structure_after_r2SCAN": {"cell_angstrom": [10.5, 10.5, 29.0], "elements": "O O O O O Si Si O O O O O O O Si O O Si O O O Si Si Si Si O O Si O O O Si O Si O O O O O O O Si O O O Si O Si O O Si Si O O Si O Si O O Si Si O O O Si O Si O O Si O Si O O O O Hf Hf O Hf Hf O O O O O O O O Hf O O Hf Hf O Hf O Hf Hf O O O Hf O Hf Hf O Hf O Hf O O O O Hf O Hf Hf O Hf O Hf O Hf O O O O O O O O O O O O O O O Hf Hf Hf O O O O Mg O Mg Sr Sr Mg Mg O Sr O Sr O O O", "tags": "0001000011000001111000010111010011111001001001101011111011010011100111102112122122111112222121222111112112221121221212221112111222121122212121121111111111111111", "positions_angstrom": [[8.595, 2.858, 5.428], [7.49, 2.323, 7.738], [4.572, 2.184, 8.023], [5.599, 5.799, 11.083], [8.938, 7.068, 8.68], [7.246, 3.088, 6.329], [4.482, 1.883, 6.434], [7.182, 4.684, 6.612], [6.535, 10.169, 13.459], [5.004, 0.243, 9.557], [0.291, 10.341, 8.093], [3.583, 8.041, 5.976], [9.866, 8.601, 6.387], [5.073, 6.066, 6.54], [10.054, 2.414, 6.03], [4.436, 0.44, 12.324], [0.086, 4.034, 11.747], [4.518, 1.83, 9.586], [3.101, 1.714, 10.443], [5.875, 2.416, 5.75], [7.478, 7.368, 6.578], [3.532, 6.531, 6.58], [8.811, 2.454, 8.66], [6.069, 6.996, 10.093], [6.568, 6.095, 7.115], [9.044, 3.816, 9.612], [2.957, 9.605, 10.783], [4.816, 3.653, 14.009], [2.935, 6.519, 8.101], [5.272, 3.147, 10.192], [10.207, 0.818, 5.692], [3.209, 9.513, 6.564], [3.5, 3.719, 14.898], [8.11, 7.566, 15.987], [1.794, 0.581, 12.702], [0.817, 9.683, 15.688], [9.043, 1.151, 9.631], [2.65, 5.409, 5.767], [6.499, 6.269, 8.736], [6.892, 1.807, 11.979], [4.184, 0.282, 6.188], [2.167, 3.931, 6.308], [0.848, 5.508, 9.607], [8.343, 9.506, 8.205], [10.048, 2.59, 7.64], [8.916, 7.577, 10.229], [5.255, 2.053, 14.082], [9.527, 10.202, 9.102], [9.433, 6.265, 11.033], [0.786, 3.398, 5.604], [4.674, 4.441, 10.987], [2.95, 0.554, 11.612], [9.718, 9.032, 10.265], [4.886, 8.096, 9.885], [10.116, 4.829, 10.465], [2.064, 4.099, 7.942], [4.015, 9.431, 9.548], [8.855, 7.967, 17.392], [1.741, 9.798, 5.968], [5.855, 1.089, 12.898], [8.673, 8.107, 7.411], [3.147, 9.31, 8.166], [9.205, 4.594, 17.394], [6.005, 4.627, 14.449], [7.941, 1.481, 16.328], [3.262, 2.797, 5.903], [2.335, 5.307, 9.013], [7.356, 7.787, 10.692], [9.342, 10.014, 13.044], [8.088, 10.052, 14.017], [7.021, 2.805, 16.238], [0.245, 10.005, 6.503], [3.167, 2.922, 23.19], [1.043, 3.399, 16.026], [3.676, 9.488, 15.267], [0.726, 2.921, 23.251], [8.194, 1.088, 19.171], [1.875, 4.671, 22.825], [8.375, 8.171, 21.236], [7.674, 4.691, 15.584], [9.786, 6.42, 21.726], [8.416, 9.926, 23.186], [1.152, 7.998, 17.901], [1.808, 2.874, 19.34], [9.177, 6.427, 15.491], [1.412, 1.186, 17.587], [4.344, 2.998, 19.588], [8.415, 2.925, 23.189], [5.974, 2.923, 23.243], [1.874, 1.171, 22.824], [5.655, 1.173, 21.425], [4.044, 6.417, 19.569], [7.121, 4.672, 22.818], [2.949, 4.546, 19.227], [0.725, 9.919, 23.249], [9.788, 2.922, 21.72], [8.378, 1.179, 21.233], [0.362, 2.973, 17.8], [2.835, 1.105, 19.074], [6.974, 2.793, 19.133], [9.552, 6.327, 19.459], [6.917, 6.463, 19.401], [1.874, 8.169, 22.826], [1.397, 6.287, 15.894], [-0.03, 6.39, 17.446], [4.536, 6.423, 21.716], [5.651, 4.673, 21.426], [7.122, 8.172, 22.818], [6.256, 8.375, 17.916], [5.472, 3.013, 17.832], [3.127, 1.173, 21.239], [9.466, 9.93, 19.355], [5.975, 6.423, 23.242], [3.168, 9.925, 23.196], [7.852, 8.35, 19.21], [3.126, 8.177, 21.239], [2.869, 8.307, 19.124], [7.124, 1.173, 22.816], [0.403, 1.172, 21.435], [9.79, 9.92, 21.72], [6.742, 6.702, 16.031], [8.103, 4.702, 19.128], [1.302, 5.047, 18.219], [4.537, 2.922, 21.717], [4.332, 4.008, 12.478], [6.556, 4.794, 17.643], [9.506, 2.95, 19.582], [0.401, 4.673, 21.439], [0.727, 6.42, 23.257], [3.17, 6.423, 23.193], [7.099, 0.531, 17.307], [5.975, 9.924, 23.244], [7.995, 8.803, 15.006], [1.746, 9.951, 19.372], [8.372, 4.679, 21.234], [3.123, 4.677, 21.236], [8.416, 6.422, 23.198], [4.2, 9.842, 19.479], [0.403, 8.167, 21.437], [2.195, 8.267, 15.764], [4.536, 9.924, 21.72], [5.474, 6.582, 17.869], [4.308, 1.32, 17.556], [5.652, 8.174, 21.427], [3.349, 4.936, 10.19], [6.931, 10.099, 19.646], [0.707, 9.589, 13.596], [3.695, 7.663, 17.354], [0.396, 9.931, 17.831], [4.308, 8.577, 13.271], [9.14, 2.238, 12.566], [2.492, 4.693, 16.204], [5.528, 10.15, 18.054], [9.258, 1.65, 17.28], [2.661, 1.299, 15.406], [8.307, 0.949, 14.856], [0.302, 5.322, 13.89], [1.938, 7.99, 13.761], [8.859, 3.948, 14.286], [4.038, 4.567, 17.513]]}, "run_times": ["melt and quench of 2 cells with the learned potential PET-MAD, 64 runs (160 atoms): 1,977 to 6,755 s each on 4 vCPUs (AMD EPYC, Intel Xeon).", "r²SCAN relaxation, 128 runs (160 atoms): 87 to 1,146 s each on 16 vCPUs (AMD EPYC, Intel Xeon).", "HSE06 single point, 4 runs (160 atoms): 406 to 487 s each on 16 vCPUs (AMD EPYC)."]}